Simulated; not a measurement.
{"formula": "Ba2PtAg", "space_group": "Amm2", "property": "plasma frequency and Fermi velocity", "method": {"name": "r²SCAN", "program": "The DFT code and BoltzTraP2 26.3.1", "known_error": "In our tests on 28 metals, its plasma frequencies missed the measured ones by 13% in the median and were mostly too high, most of all in the magnets Fe and FeSn, at 1.7 and 2.6 times the measured."}, "notes": ["BoltzTraP2 interpolated the bands from 268 irreducible k-points. The sums over the Fermi surface are at 300 K, without spin–orbit coupling. The plasma frequency is Drude's, unscreened. All electrons are taken to have one mean free path λ, which isn't calculated. Correlations that make electrons heavier are left out."], "structure": {"cell": {"a": 4.765, "b": 4.515, "c": 12.037}, "sites": [["Ba", "2a", 0, 0, 0], ["Ba", "2b", 0.5, 0, 0.2756], ["Pt", "2a", 0, 0, 0.7121], ["Ag", "2b", 0.5, 0, 0.5722]], "relaxed_in": "r²SCAN", "starting_structure": "a calculated one, made by putting other elements into a structure from the Materials Project or the Crystallography Open Database and relaxing it with the learned potential PET-OMat"}, "values": {"plasma_frequency_eV": 3.7, "rms_fermi_velocity_1e5_m_per_s": 5.34, "resistivity_times_mean_free_path_1e-16_ohm_m2": 20.1, "lowest_plasma_frequency_eV": 3.27, "highest_plasma_frequency_eV": 4.06, "resistivity_times_mean_free_path_along_best_axis_1e-16_ohm_m2": 17.7, "resistivity_times_mean_free_path_along_worst_axis_1e-16_ohm_m2": 24.7}, "ground_state": {"method": "r²SCAN", "program": "dft", "energy_above_hull_meV_per_atom": 39, "magnetic_order": "none"}, "notes_on_the_results": {"notes": ["The plasma frequency is 4.06 eV along a, 3.72 along b and 3.27 along c, with a root mean square of 3.70. On their own k-mesh, these sums have 0.59 states per eV and atom at the Fermi level.", "The resistivity times λ is 17.7 × 10⁻¹⁶ Ω m² along a, 19.2 along b and 24.7 along c, with a harmonic mean of 20.1.", "The remaining notes are on the crystal's structure and ground state.", "Another structure of this formula, one from Alexandria in space group P2_1/m, lies 15 meV per atom below the crystal."]}, "run_times": {"this_property": ["r²SCAN single point with band energies, 3 runs (4 atoms, 320 k-points): from 23 s (bands at 268 k-points) to 57 s (bands at 320 k-points) on 4 vCPUs, summing to 1.8 min.", "BoltzTraP2, band interpolation and Boltzmann transport, 2 runs (4 atoms, 3 bands): 3 s (112 irreducible k-points) and 4 s (268 irreducible k-points) on 4 vCPUs (AMD EPYC).", "Together these used 7.7 vCPU-minutes."]}}